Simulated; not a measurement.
{"formula": "Cd2Sn2AsP3", "space_group": "C2", "property": "Raman spectrum", "method": {"name": "harmonic modes at Γ, from force constants by displacements in r²SCAN+rVV10, and Born charges and Raman tensors by perturbation theory in r²SCAN, with Placzek's formula for a powder's areas at 532 nm and 300 K, off resonance", "program": "The DFT code, with our own scripts for the modes, their symmetries and their areas", "known_error": "In our tests on 40 insulators, half of 110 measured Raman lines were met within 1.4%, and nine in ten within 7%."}, "notes": ["Strongest means of largest area. Widths aren't calculated, and a narrow line may stand taller.", "Only a few kinds of bond are examined in naming a mode's motion, so it may also stretch others.", "The values leave out spin–orbit coupling."], "caution": "Some of these results are doubtful; see the notes after them.", "structure": {"cell": {"a": 13.079, "b": 5.939, "c": 5.977, "beta": 116.97}, "sites": [["Cd", "4c", 0.1297, 0, 0.8697], ["Sn", "4c", 0.1256, 0.511, 0.3785], ["As", "2a", 0, 0.2561, 0], ["P", "2b", 0, 0.751, 0.5], ["P", "4c", 0.2505, 0.2596, 0.7409]], "relaxed_in": "r²SCAN+rVV10", "starting_structure": "a calculated one from the Open Quantum Materials Database"}, "values": {"lines_allowed_by_symmetry": 21, "strongest_line_cm-1": null, "strongest_line_percent_of_area": null, "strongest_line_efficiency_1e-9_per_cm_per_sr": null, "total_efficiency_1e-9_per_cm_per_sr": null, "lines": [{"frequency_cm-1": 52, "symmetry": "B", "area_percent_of_strongest": null, "kinetic_energy_and_motion": "Cd 65%, Sn 17%"}, {"frequency_cm-1": 54, "symmetry": "A", "area_percent_of_strongest": null, "kinetic_energy_and_motion": "Cd 68%"}, {"frequency_cm-1": 71, "symmetry": "B", "area_percent_of_strongest": null, "kinetic_energy_and_motion": "Cd 51%, Sn 37%"}, {"frequency_cm-1": 74, "symmetry": "A", "area_percent_of_strongest": null, "kinetic_energy_and_motion": "Cd 68%, Sn 22%"}, {"frequency_cm-1": 87, "symmetry": "B", "area_percent_of_strongest": null, "kinetic_energy_and_motion": "Sn 55%, Cd 24%"}, {"frequency_cm-1": 92, "symmetry": "A", "area_percent_of_strongest": null, "kinetic_energy_and_motion": "Sn 61%, Cd 27%"}, {"frequency_cm-1": 142, "symmetry": "A", "area_percent_of_strongest": null, "kinetic_energy_and_motion": "Cd 54%, Sn 39%"}, {"frequency_cm-1": 146, "symmetry": "B", "area_percent_of_strongest": null, "kinetic_energy_and_motion": "Sn 50%, Cd 47%"}, {"frequency_cm-1": 171, "symmetry": "A", "area_percent_of_strongest": null, "kinetic_energy_and_motion": "Sn 67%, Cd 29%"}, {"frequency_cm-1": 194, "symmetry": "B", "area_percent_of_strongest": null, "kinetic_energy_and_motion": "As 76%, Cd 22%"}, {"frequency_cm-1": 216, "symmetry": "A", "area_percent_of_strongest": null, "kinetic_energy_and_motion": "As 67%, Sn 27%"}, {"frequency_cm-1": 226, "symmetry": "B", "area_percent_of_strongest": null, "kinetic_energy_and_motion": "As 69%, Sn 27%"}, {"frequency_cm-1": 277, "symmetry": "A", "area_percent_of_strongest": null, "kinetic_energy_and_motion": "P 85%; stretches Cd–P"}, {"frequency_cm-1": 280, "symmetry": "B", "area_percent_of_strongest": null, "kinetic_energy_and_motion": "P 87%; stretches Cd–P"}, {"frequency_cm-1": 284, "symmetry": "B", "area_percent_of_strongest": null, "kinetic_energy_and_motion": "P 92%; stretches Cd–P"}, {"frequency_cm-1": 300, "symmetry": "A", "area_percent_of_strongest": null, "kinetic_energy_and_motion": "P 91%; stretches Sn–P and Cd–P"}, {"frequency_cm-1": 308, "symmetry": "B", "area_percent_of_strongest": null, "kinetic_energy_and_motion": "P 81%, Sn 16%; stretches Sn–P and Cd–P"}, {"frequency_cm-1": 328, "symmetry": "A", "area_percent_of_strongest": null, "kinetic_energy_and_motion": "P 86%; stretches Sn–P"}, {"frequency_cm-1": 329, "symmetry": "B", "area_percent_of_strongest": null, "kinetic_energy_and_motion": "P 95%; stretches Sn–P"}, {"frequency_cm-1": 332, "symmetry": "A", "area_percent_of_strongest": null, "kinetic_energy_and_motion": "P 87%; stretches Sn–P"}, {"frequency_cm-1": 342, "symmetry": "B", "area_percent_of_strongest": null, "kinetic_energy_and_motion": "P 86%; stretches Sn–P"}], "optical_modes_by_where_symmetry_allows_them": {"Raman and infrared": "10A + 11B"}, "mean_electronic_permittivity": 11.35}, "ground_state": {"method": "r²SCAN+rVV10", "program": "dft", "energy_above_hull_meV_per_atom": 2, "magnetic_order": "none"}, "notes_on_the_results": {"notes": ["In r²SCAN+rVV10 the least direct gap is only 0.60 eV, under our limit of 0.7 eV, below which a response of third order depends strongly on the gap, and may not be converged. So the lines' areas are unsettled, and nothing that rests on them counts as a value.", "By the unsettled areas, the line of largest area, at 300 cm⁻¹ and of symmetry A, has an efficiency of 4931 × 10⁻⁹ per cm and steradian, and 28% of the area of all the transverse lines. Together, they have 17683 × 10⁻⁹ per cm and steradian.", "The line at 216 cm⁻¹ is 87% as strong as the strongest, so a small error could make them change places.", "In the vibration at 300 cm⁻¹, with the largest move of an atom taken as 0.1 Å, the first-order changes of length include +0.02 to +0.07 Å for Sn–P (2.52 to 2.53 Å long) and −0.06 to −0.03 Å for Cd–P (2.56 to 2.57 Å long).", "For the three strongest lines by the unsettled areas, the sites with at least 15% of the kinetic energy are: P1 (51%) and P2 (40%) in the A line at 300 cm⁻¹; As (67%) and Sn (27%) in the A line at 216 cm⁻¹; P2 (78%) and Sn (16%) in the B line at 308 cm⁻¹. An element's sites are numbered in the structure's order.", "With a least direct gap of only 0.60 eV in r²SCAN+rVV10, the Raman strengths are rough, and in our test a gap of 1.2 eV gave ZnO the wrong strongest line. They grow fast as a gap narrows, so any error in the gap shows in them, and a laser of 2.33 eV that is near the real gap, or above it, gives other strengths, by resonance.", "Polar modes are given at their transverse frequencies, with only the Raman area that is scattered within about 15 cm⁻¹ of those. Their longitudinal and oblique waves scatter at other frequencies, up to 353 cm⁻¹, and are left out of the lines, the total and the shares.", "A separate calculation of its harmonic spectrum, by frozen waves, found no imaginary mode at its own wavevectors.", "The remaining notes are on the crystal's structure and ground state.", "At its size, the gap in r²SCAN+rVV10 is typically 20 to 40% too narrow, by our tests, and can be under half the real one."]}, "run_times": {"this_property": ["r²SCAN+rVV10 finite-difference Γ-point phonons with their ground state (8 atoms, 200 k-points): 2.4 min on 16 vCPUs (AMD EPYC).", "r²SCAN DFPT permittivity and Born charges with their ground state (8 atoms, 200 k-points, further k-points of its own for the field's response): 2.1 min on 16 vCPUs (AMD EPYC).", "r²SCAN DFPT Raman tensors and χ⁽²⁾ with their ground state (8 atoms, 4×4×4 k-mesh, 7×7×7 k-mesh for the density and further k-points of its own for the field's response): 29 min on 16 vCPUs (Intel Xeon).", "Together these used 8.9 vCPU-hours."]}}